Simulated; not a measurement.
{"formula": "Sr9Ni7O21", "space_group": "R-3c", "property": "band gap and magnetic moments under pressure", "method": {"name": "r²SCAN+U (U = 2.4 eV on Ni), from cells of slightly less and more volume with the shape and atoms relaxed, at 0 K", "program": "dft", "known_error": "In our tests of r²SCAN on nine mostly stiff crystals without moments, the gap's dE/d ln V was on average 1.0 eV from the measured one and its dE/dP 7 meV per GPa, though a soft crystal's error per GPa can be many times that, and those tests say nothing of a magnet's slopes."}, "notes": ["The remaining notes are on the crystal's structure and ground state.", "In our tests on oxides of divalent Mn or Ni, the gap in r²SCAN with a U was mostly too narrow, by up to 1.8 eV.", "r²SCAN+U can choose the wrong magnetic order, or give one to a crystal that really has none."], "caution": "Some of these results are doubtful; see the notes after them.", "structure": {"cell": {"a": 9.486, "c": 35.733}, "sites": [["Sr", "18e", 0.3255, 0, 0.25], ["Sr", "36f", 0.0033, 0.3582, 0.3618], ["Ni", "6b", 0, 0, 0], ["Ni", "12c", 0, 0, 0.0683], ["Ni", "12c", 0, 0, 0.1407], ["Ni", "12c", 0, 0, 0.2152], ["O", "18e", 0.8504, 0, 0.25], ["O", "36f", 0.0251, 0.1655, 0.4015], ["O", "36f", 0.0007, 0.1599, 0.3152], ["O", "36f", 0.0191, 0.162, 0.5326]], "relaxed_in": "r²SCAN+U (U = 2.4 eV on Ni)", "starting_structure": "a calculated one from the Materials Project"}, "values": {"gap_slope_with_pressure_meV_per_GPa": -7.3, "gap_slope_with_log_volume_eV": 0.84, "least_direct_gap_slope_with_log_volume_eV": 0.62, "log_moment_slope_with_log_volume": 0.15, "hydrostatic_bulk_modulus_GPa": 115}, "ground_state": {"method": "r²SCAN+U", "program": "dft", "energy_above_hull_meV_per_atom": 3, "band_gap_eV": 1.55, "magnetic_order": "antiferromagnetic", "kind_of_order_is_decided_in_this_method": false}, "notes_on_the_results": {"notes": ["With 2% less and more volume (steps of 0.02 in ln V), and the shape and atoms relaxed, in the same magnetic order, the pressure changes by +2.40 and −2.19 GPa, which is a bulk modulus of 115 GPa. Each 1% of volume changes a by 0.39% and c by 0.21%.", "The r²SCAN+U gap changes by −18 meV when squeezed and by +16 meV when stretched, so dE/d ln V is 0.84 eV and dE/dP is −7.3 meV per GPa.", "The least direct gap changes by −12 meV when squeezed and by +12 meV when stretched, so its dE/d ln V is 0.62 eV and its dE/dP is −5.4 meV per GPa.", "The integral of the spin density's size, which is 0.12 μB per atom, changes by −0.30% when squeezed and by +0.31% when stretched, so d ln m/d ln V is 0.15.", "A slope of under 1 eV in the volume is within the method's error, so even its sign is unsure.", "The remaining notes are on the crystal's structure and ground state.", "The magnetic order is undecided, since the lowest states are too close to rank with confidence."]}, "run_times": {"this_property": ["r²SCAN+U relaxation in a fixed cell, 5 runs (74 atoms, 50 k-points, spin-polarised): from 2.2 min (6 steps) to 4.5 min (7 steps) on 16 vCPUs, summing to 15 min.", "r²SCAN+U single point with band energies, 3 runs (74 atoms, 50 k-points, bands at 30 k-points, spin-polarised): 86 s to 1.8 min each on 16 vCPUs (AMD EPYC), summing to 4.7 min.", "Together these used 5.3 vCPU-hours."]}}